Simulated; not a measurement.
{"formula": "TiZn2Sn", "space_group": "P4/mmm", "property": "optical response and colour of a metal", "method": {"name": "r²SCAN", "program": "dft", "known_error": "In our tests on 21 metals, its reflectance near 633 nm missed the measured one by 4 percentage points in the median, but by 19 to 28 in copper, TiN and AuAl₂, and in an earlier test by 38 in VN."}, "notes": ["The spectrum is that of independent particles, without local fields or spin–orbit coupling. The free electrons' damping isn't calculated, but taken as 0.1 eV. The transitions between bands are smeared by 0.1 eV, and their lifetimes, which would smooth peaks and dips, are left out.", "A reflectance is a flat surface's at normal incidence, and the colour is that of its mirror reflection in daylight. They and ε are means over polarisations. The film is free-standing and has that mean ε, and the sunlight is AM1.5G. The sphere is far smaller than the wavelength, and a value for a range is a mean over photon energy.", "The lowest plasmon is taken as the first energy at which ε₁ rises through zero with an ε₂ under 2, or under 5 if that zero is sharp. The strongest peak of energy loss can lie far higher. Over 8 eV ε₁ often grazes zero, so the plasmon can be many eV wide, and another zero could have counted. Its energy hasn't been tested against measurement.", "The remaining notes are on the crystal's structure and ground state.", "r²SCAN puts grey tin, the reference for Sn, about 0.1 eV per atom too far below white tin, the metal (against the real difference in Mehl et al., arXiv:2010.07168). So a metal's formation energy can be about 0.1 eV too high for each Sn atom, as our fit to measured intermetallics also finds, with a wide scatter. That changes its energy above the hull only where elemental Sn is a competing phase."], "structure": {"cell": {"a": 4.024, "c": 4.089}, "sites": [["Ti", "1a", 0, 0, 0], ["Zn", "2e", 0, 0.5, 0.5], ["Sn", "1c", 0.5, 0.5, 0]], "relaxed_in": "r²SCAN", "starting_structure": "a calculated one from the Alexandria database"}, "values": {"unscreened_plasma_energy_of_free_electrons_eV": 4.81, "least_unscreened_plasma_energy_over_polarisations_eV": 4.67, "polarisation_of_plasmon_and_onset": "none, as they are those of the mean ε", "lowest_plasmon_eV": 14.84, "interband_onset_eV": null, "reflectance_percent": {"450 nm": 49, "550 nm": 49, "633 nm": 51, "650 nm": 51}, "permittivity_at_633_nm": {"ε1": 7.7, "ε2": 21}, "interband_ε2": {"0.5 eV": 18, "0.75 eV": 17, "1 eV": 14, "1.25 eV": 15, "1.5 eV": 22, "2 eV": 21, "3 eV": 16, "5 eV": 15}, "colour_CIELAB": {"L*": 76, "a*": 1, "b*": 1, "C*": 2}, "sunlight_absorbed_by_an_opaque_piece_percent": 48, "daylight_through_a_10_nm_film_percent": 23, "width_of_hyperbolic_range_eV": 0.0, "absorption_of_a_small_sphere_in_water_um2_per_um3": {"400 to 700 nm": 11, "700 to 1350 nm": 5.4}, "mean_interband_ε2_from_800_to_2500_nm": 17}, "ground_state": {"method": "r²SCAN", "program": "dft", "energy_above_hull_meV_per_atom": 31, "magnetic_order": "none"}, "notes_on_the_results": {"notes": ["The free electrons' plasma energy is 4.81 eV (4.9 across c and 4.7 along c). The mean ε₁ first rises through zero at 1.01 eV, but with an ε₂ of 16 that is too damped to count as a plasmon. The lowest zero that is sharp, or has little loss, is the plasmon at 14.84 eV.", "Up to 8 eV, the mean ε₂ of the transitions between bands has local peaks of 18 at 0.6 eV, 23 at 1.6 eV and 24 at 3.9 eV. It is already over 1 at 0.3 eV, the lowest energy that is looked at, so no onset is given. A clear window, in which it stays under 1 just above the plasmon, is looked for only where the plasmon lies under 5 eV.", "Between 0.5 and 5 eV, a small sphere of it in water absorbs with its most prominent peak at 1.00 eV, where its cross-section for each volume is 6.6 μm² per μm³ and ε is 0.31 + 11i for the polarisation that absorbs most. By 5 eV that cross-section has risen further, to 32. The sphere's plasmon needs ε₁ near −3.5 and a small ε₂."]}, "run_times": {"this_property": ["r²SCAN single point with independent-particle optics (4 atoms, 864 k-points, 26 empty bands): 2.6 min on 4 vCPUs (AMD EPYC)."]}}